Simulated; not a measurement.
{"formula": "TbMoO4Br", "space_group": "P-1", "property": "band gap under pressure", "method": {"name": "r²SCAN, from cells of slightly less and more volume with the shape and atoms relaxed, at 0 K", "program": "our DFT code", "known_error": "In our tests of r²SCAN on nine mostly stiff crystals without moments, the gap's dE/d ln V was on average 1.0 eV from the measured one and its dE/dP 7 meV per GPa, though a soft crystal's error per GPa can be many times that; none of those tests used our PAW files with 4f in the core."}, "notes": ["The remaining notes are on the crystal's structure and ground state.", "Tb is calculated as trivalent, with its 4f electrons held in the core, so their moment and levels are left out. Its PAW file is pslibrary's, regenerated with an added f projector that was set by agreement with VASP.", "Tb's filled 4f level can really lie above the anions' bands, and narrow the gap greatly.", "The gap in r²SCAN is usually too narrow, unless a real 4f level lies inside it."], "caution": "Some of these results are doubtful; see the notes after them.", "values": {"gap_slope_with_pressure_meV_per_GPa": null, "gap_slope_with_log_volume_eV": null, "least_direct_gap_slope_with_log_volume_eV": null, "hydrostatic_bulk_modulus_GPa": 55.5}, "structure": {"cell": {"a": 6.869, "b": 7.22, "c": 10.972, "alpha": 105.12, "beta": 107.48, "gamma": 93.13}, "sites": [["Tb", "2i", 0.1099, 0.3469, 0.233], ["Tb", "2i", 0.1464, 0.1217, 0.7322], ["Mo", "2i", 0.2317, 0.8131, 0.1335], ["Mo", "2i", 0.2743, 0.5932, 0.6285], ["O", "2i", 0.1037, 0.017, 0.1804], ["O", "2i", 0.1234, 0.649, 0.2012], ["O", "2i", 0.1571, 0.7934, 0.7015], ["O", "2i", 0.1677, 0.7287, 0.96], ["O", "2i", 0.1716, 0.5082, 0.4533], ["O", "2i", 0.2153, 0.4157, 0.7009], ["O", "2i", 0.4591, 0.3504, 0.328], ["O", "2i", 0.501, 0.132, 0.7938], ["Br", "2i", 0.2419, 0.0102, 0.4825], ["Br", "2i", 0.3103, 0.2865, 0.021]], "relaxed_in": "r²SCAN", "starting_structure": "a calculated one from the Materials Project"}, "ground_state": {"method": "r²SCAN", "program": "our DFT code", "energy_above_hull_meV_per_atom": 0, "band_gap_eV": 2.1, "magnetic_order_without_4f_moments": "none"}, "notes_on_the_results": {"notes": ["With 2% less and more volume (steps of 0.02 in ln V), and the shape and atoms relaxed, the pressure changes by +1.21 and −1.02 GPa, which is a bulk modulus of 55.5 GPa. Each 1% of volume changes a by 0.38%, b by 0.34% and c by 0.36%, and the angles too.", "The r²SCAN gap changes by −13 meV when squeezed and by +37 meV when stretched. Those make no single slope. The squeezed side alone gives a dE/d ln V of 0.66 eV and the stretched side 1.83, and neither counts as a result.", "The least direct gap changes by −26 meV when squeezed and by +44 meV when stretched. Those make no single slope. The squeezed side alone gives a dE/d ln V of 1.30 eV and the stretched side 2.20, and neither counts as a result.", "The remaining notes are on the crystal's structure and ground state.", "Learned potentials relaxed some other structures of this formula and put them higher, and DFT didn't calculate them, so one may still be lower."]}, "run_times": {"this_property": ["Our DFT code, r²SCAN relaxation in a fixed cell, 11 runs (28 atoms, 84 k-points): from 39 s (3 steps) to 1.9 min (6 steps) on 16 vCPUs, summing to 14 min.", "Our DFT code, r²SCAN single point with band energies, 3 runs (28 atoms, bands at 54 k-points): from 20 s to 29 s (both of those: 20 k-points) on 16 vCPUs, summing to 72 s.", "Together these used 4.0 vCPU-hours."]}}